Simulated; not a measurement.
{"formula": "Ni4Pt4Cu", "space_group": "I4/mmm", "property": "Bader charges", "method": {"name": "r²SCAN, with Bader's analysis of the density", "program": "our DFT code", "known_error": "In our tests on over 100 crystals, our DFT code's and VASP's mean charges of an element differed by 0.01 e in the median, and by about 0.3 e at most, in perchlorates, where our DFT code's match a calculation with all the electrons."}, "notes": ["A Bader charge is not an oxidation state: in a salt it's usually smaller, and in an alloy it also counts how the atoms share the space.", "Our own script averages the atoms' charges, and gives any maximum of the density on a bond between two like atoms of a non-metal or metalloid to those atoms.", "Electrons between the atoms, as in an electride, count as an atom's unless the density has a maximum there.", "The values leave out spin–orbit coupling.", "The remaining notes are on the crystal's structure and ground state.", "r²SCAN can give a metal moments that are too large, or that the real one lacks, and can choose the wrong order."], "structure": {"cell": {"a": 7.97, "c": 3.706}, "sites": [["Ni", "8i", 0.3433, 0, 0], ["Pt", "8h", 0.3323, 0.3323, 0], ["Cu", "2a", 0, 0, 0]], "relaxed_in": "r²SCAN", "starting_structure": "a calculated one from the Alexandria database"}, "values": {"mean_charges_e": {"Ni": 0.3, "Pt": -0.39, "Cu": 0.36}, "mean_basin_volumes_Å3": {"Ni": 10.5, "Pt": 16.4, "Cu": 10.2}}, "ground_state": {"method": "r²SCAN", "program": "our DFT code", "energy_above_hull_meV_per_atom": 79, "magnetic_order": "ferromagnetic"}, "run_times": {"this_property": ["Our DFT code, r²SCAN single point with Bader charges (9 atoms, 1,296 k-points, spin-polarised): 33 s on 16 vCPUs (AMD EPYC)."]}}